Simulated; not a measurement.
{"formula": "Rb2CaMgSb2", "space_group": "P-4m2", "property": "spin–orbit splittings at the band edges", "method": {"name": "r²SCAN with spin–orbit coupling", "program": "dft", "known_error": "In our tests on 11 semiconductors with no atom heavier than tellurium, r²SCAN's split-off energies were typically 5% under the measured ones (in Carrier and Wei, arXiv:cond-mat/0403409), while its gaps are usually too narrow, and its spin splittings have had only one test against measurement (Sakano et al., arXiv:1205.3005)."}, "notes": ["The bands, and so the gap, were made self-consistent with spin–orbit coupling, with no atom moved.", "The remaining notes are on the crystal's structure and ground state.", "The gap in r²SCAN+rVV10 is typically 20 to 30% too narrow, by our tests.", "With spin–orbit coupling a gap in r²SCAN+rVV10 is usually too narrow, so it needn't be nearer the real one than the gap without."], "structure": {"cell": {"a": 5.09, "c": 8.496}, "sites": [["Rb", "2g", 0, 0.5, 0.3589], ["Ca", "1a", 0, 0, 0], ["Mg", "1b", 0.5, 0.5, 0], ["Sb", "2g", 0, 0.5, 0.8025]], "relaxed_in": "r²SCAN+rVV10", "starting_structure": "a calculated one from the Open Quantum Materials Database"}, "values": {"r²SCAN_gap_without_the_coupling_eV": 1.71, "r²SCAN_gap_with_the_coupling_eV": 1.55, "valence_top_at": "Z", "conduction_bottom_at": "Γ", "valence_spin_splitting_meV": 0, "valence_spin_splitting_coefficient_α_eV_Å": "under 0.05", "conduction_spin_splitting_meV": 0, "conduction_spin_splitting_coefficient_α_eV_Å": 0.08}, "ground_state": {"method": "r²SCAN+rVV10", "program": "dft", "energy_above_hull_meV_per_atom": 6, "magnetic_order": "none"}, "notes_on_the_results": {"notes": ["Without the coupling, neither edge is a threefold level that lies clear of the other bands, so no split-off energy is given.", "Spins at the valence edge: the band's two branches lie within 1 meV of each other. Near Z they have no splitting that is linear in k, or one with a coefficient under 0.05 eV Å. The fit gives about 0.036, which is too small to be resolved here.", "Spins at the conduction edge: the band's two branches lie within 1 meV of each other. Near Γ they part by 2αk, with a linear coefficient α of 0.08 eV Å across [0 0 1] and next to nothing along it. The spins turn the opposite way to k as k goes round the point, in Dresselhaus's pattern. Their component along any one axis makes up at most 50% of their squared length, with each direction of k weighted by its splitting squared. Rashba's pattern makes up 0% of the spins' squared length, with the same weights."]}, "run_times": {"this_property": ["r²SCAN single point, 2 runs (6 atoms): 6 s (75 k-points) and 8 s (192 k-points) on 4 vCPUs (AMD EPYC).", "r²SCAN single point with band energies, 4 runs (6 atoms, 75 k-points): from 6 s (bands at 4 k-points) to 14 s (bands at 22 k-points) on 4 vCPUs, summing to 36 s.", "r²SCAN+SOC single point with band energies (6 atoms, 75 k-points, with a search for the band edges over many further k-points): 9 s on 16 vCPUs (AMD EPYC).", "Together these used 5.7 vCPU-minutes."]}}